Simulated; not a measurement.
{"material": "amorphous Ta₉₃Ti₇ oxide", "nominal_atomic_percent": {"O": 71.14, "Ta": 26.84, "Ti": 2.02}, "how_its_cells_were_made": "The learned potential PET-MAD-S 1.6 cooled 6 melts of about 97 atoms (starting temperature 4000 to 4500 K) at 89 to 99 K/ps, with its pressure corrected to DFT's, to 45% of their starting temperature, and then to 300 K in a few ps. VASP, in r²SCAN+rVV10 without spin, then relaxed each glass's atoms and volume at 0 K. Springs kept the hot anions from pairing. So fast a quench leaves more disorder than a real glass has, and the composition may really crystallise or unmix.", "cell": "Number 4 of 6. One cell's values scatter about the glass's.", "atoms_in_the_cell": {"O": 69, "Ta": 26, "Ti": 2}, "structure": {"method": "A learned potential's quench, last relaxed in r²SCAN+rVV10 by our DFT code.", "cubic_cell_side_angstrom": 10.968, "positions_angstrom": {"O": [[1.04, 2.86, 3.31], [4.06, 10.34, 6.37], [1.03, 8.98, 8.32], [2.66, 8.35, 0.68], [4.28, 10.64, 0.94], [2.58, 5.49, 7.06], [3.57, 9.68, 9.45], [0.53, 4.16, 1.38], [3.78, 7.89, 7.55], [8.28, 6.99, 5.86], [5.89, 8.74, 5.41], [9.83, 1.35, 9.36], [4.55, 1.56, 4.4], [8.34, 5.4, 2.21], [0.94, 6.18, 4.86], [7.91, 7.72, 0.7], [0.0, 6.14, 7.5], [7.56, 6.21, 9.67], [10.88, 7.21, 10.8], [2.58, 4.42, 4.61], [10.74, 9.27, 5.49], [0.99, 6.65, 2.35], [5.66, 5.24, 1.22], [9.49, 4.04, 8.47], [8.67, 2.05, 6.78], [0.18, 3.44, 6.13], [4.92, 5.22, 7.57], [4.15, 10.03, 3.65], [8.32, 4.41, 5.13], [2.16, 1.27, 5.31], [5.34, 8.01, 1.62], [1.93, 6.56, 9.33], [5.62, 4.04, 5.22], [2.99, 4.71, 1.98], [8.34, 10.05, 6.88], [10.14, 1.05, 4.26], [2.47, 1.06, 2.28], [8.49, 2.56, 2.58], [4.59, 7.21, 10.09], [7.27, 1.69, 4.63], [0.18, 9.76, 0.29], [6.27, 3.52, 10.01], [8.88, 0.03, 1.51], [4.72, 2.48, 1.61], [10.3, 4.77, 3.48], [2.48, 0.55, 7.89], [6.71, 8.13, 8.15], [7.05, 6.92, 3.58], [1.1, 2.89, 8.55], [6.32, 0.43, 2.48], [8.76, 9.98, 10.04], [6.23, 9.34, 10.35], [10.92, 0.89, 6.68], [0.61, 9.21, 2.79], [4.23, 1.98, 9.32], [2.16, 8.85, 5.79], [10.45, 1.92, 1.07], [3.99, 4.57, 9.77], [1.27, 0.93, 10.66], [8.83, 3.99, 0.07], [9.35, 7.93, 8.66], [2.72, 7.88, 3.68], [8.4, 10.21, 4.26], [5.71, 1.92, 6.99], [3.59, 3.09, 6.93], [4.37, 6.66, 5.12], [2.55, 2.97, 0.08], [7.02, 3.9, 7.72], [9.97, 7.4, 3.87]], "Ta": [[3.93, 1.32, 6.09], [7.78, 8.33, 9.83], [4.08, 4.96, 5.72], [3.93, 8.65, 4.94], [0.94, 8.19, 1.15], [7.24, 3.05, 5.86], [4.38, 0.65, 2.56], [6.7, 6.74, 1.77], [3.67, 6.31, 8.77], [4.52, 8.97, 0.09], [5.18, 3.34, 8.34], [1.34, 2.24, 1.36], [0.87, 8.12, 4.3], [10.21, 2.4, 7.87], [9.53, 3.85, 1.81], [2.81, 9.54, 7.78], [0.16, 7.42, 8.91], [8.02, 0.7, 3.1], [8.73, 6.07, 4.13], [9.67, 10.72, 5.7], [4.25, 4.03, 0.76], [2.32, 1.78, 9.35], [9.96, 0.16, 10.95], [7.88, 4.45, 9.46], [1.34, 4.94, 3.14], [7.34, 8.47, 6.48]], "Ti": [[0.97, 5.15, 6.39], [0.6, 2.02, 4.96]]}}, "density": {"method": "The volume that VASP's r²SCAN+rVV10 gave after the learned potential's quench.", "known_error": "It was 4% from the measured density (root mean square) in 45 oxide glasses and dense films.", "g_per_cm3": 7.43}, "thermal_conductivity": {"method": "Calculated by the harmonic theory of Allen and Feldman, in r²SCAN+rVV10 without spin, by our plane-wave PAW DFT code. That relaxed the cell's atoms again at its volume, to 0.003 eV/Å, and found its force constants by perturbation theory, at 500 eV and Γ. They were interpolated to 4×4×4 wavevectors, with the long-ranged forces of the Born charges. A mode's diffusivity sums its couplings to the others by the heat flux, and we gave that sum's delta function a Gaussian's standard deviation of 1.2 meV, which is four spacings of the lower half of the modes. The modes have Bose–Einstein statistics, and the structure is frozen at every temperature. Anharmonicity, the long free paths of sound waves, any electrons' heat and a film's interfaces are left out.", "known_error": "It usually reads low, and it failed its check on films. For about 55 bulk oxide glasses at room temperature, it gave a median 0.8 of the measured value, and 0.65 to 1.1 for eight in ten. About a quarter of those were measured as diffusivities, which we multiplied by our own heat capacities. For 19 oxide and nitride films the median was 0.8 too, but that range was 0.5 to 1.6, and it predicted the changes between one laboratory's films no better than assuming none. In–Zn and In–Ga–Zn oxides read 0.45 to 0.75, and no oxide of Hf or Zr could be checked. Other temperatures are nearly unchecked, and the cold values can be much lower still, as Si₃N₄'s was at 100 K.", "cautions": ["Some of these results are doubtful; see the notes after them."], "at_300_k_w_per_m_k": 0.705, "along_x_y_and_z_at_300_k_w_per_m_k": [0.743, 0.664, 0.708], "by_temperature_w_per_m_k": {"100 K": 0.375, "150 K": 0.503, "200 K": 0.593, "250 K": 0.657, "300 K": 0.705, "400 K": 0.768, "500 K": 0.805, "600 K": 0.828}, "notes_on_the_results": {"cautions": ["In this cell, some interpolated modes away from Γ are imaginary, and are left out."]}}, "dielectric_response": {"method": "Perturbation theory in r²SCAN+rVV10 by our DFT code, on a shifted 2×2×2 mesh, with the ions' part from the harmonic modes at Γ. One soft mode can dominate that part in a cell.", "known_error": "These weren't themselves checked against measurements. In 356 oxide cells both constants were a median 2% above those of a method in VASP, whose static constant erred by about 25% against measured oxides. That one was 1.6 to 1.8 times too high for five of nine films with much La or Zr, and only 0.4 to 0.6 of the four highest measured constants, those of Nb₂O₅, SrTa₂O₆, LaLuO₃ and a bismuth borate.", "electronic_dielectric_constant": 4.45, "static_dielectric_constant": 22.1, "mean_born_charges_e": {"O": -2.55, "Ta": 6.41, "Ti": 4.67}}, "run_times": ["r²SCAN+rVV10 relaxation, perturbation theory with a field and Allen–Feldman sums in our DFT code (97 atoms): 611 s on 16 vCPUs (AMD EPYC)."]}